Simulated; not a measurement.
{"formula": "V6MnIn", "space_group": "Pm-3", "property": "electric field gradients and quadrupole couplings", "method": {"name": "r²SCAN", "program": "dft", "known_error": "In our tests on 74 crystals, none a known magnet or with a U, 83 quadrupole couplings lay typically 10% from the measured ones, but small ones can be far off, and in four salts with nearly degenerate d orbitals Fe's Mössbauer splittings were mostly 1.6 to 3 times too large."}, "notes": ["The gradients are for atoms at rest. Vzz is the tensor's principal value of largest size. A coupling is the size of eQVzz/h, for the isotope's tabulated quadrupole moment Q (Stone, IAEA, INDC(NDS)-0833, 2021).", "Spin–orbit coupling is left out, which can move the gradients at and beside In. In our tests it moved some heavy elements' by next to nothing, and Bi's in Bi₂Se₃ by over half.", "The gradients are those of the magnetic state, whose order, uneven filling of the orbitals or slight distortion can give a site a gradient or an asymmetry that the structure's symmetry forbids. Where it makes a site's atoms differ, the largest is given. An NQR line leaves out the hyperfine field of that order, which would split it.", "The remaining notes are on the crystal's structure and ground state.", "r²SCAN can give a metal moments that are too large, or that the real one lacks, and can choose the wrong order."], "caution": "Some of these results are doubtful; see the notes after them.", "structure": {"cell": {"a": 4.833}, "sites": [["V", "6f", 0.2363, 0, 0.5], ["Mn", "1a", 0, 0, 0], ["In", "1b", 0.5, 0.5, 0.5]], "relaxed_in": "r²SCAN", "starting_structure": "a guess, made by putting other elements into a known structure and scaling its cell"}, "values": {"sites": {"V": {"Vzz_1e21_V_per_m2": -3.02, "asymmetry": 0.92, "Vzz_axis": "along ⟨100⟩", "isotope": "51V", "quadrupole_coupling_size_MHz": 3.79, "highest_NQR_line_MHz": 0.739}, "Mn": {"Vzz_1e21_V_per_m2": 0.0}, "In": {"Vzz_1e21_V_per_m2": 0.0}}}, "ground_state": {"method": "r²SCAN", "program": "dft", "energy_above_hull_meV_per_atom": 95, "magnetic_order": "ferrimagnetic"}, "notes_on_the_results": {"notes": ["By Löwdin's projections, V's d orbitals hold 4.03 electrons, and dxy + dx²−y² − (dxz + dyz)/2 − dz² is +0.11, with z along the axis of Vzz. These counts move charge from anions to cations, so they compare only between sites with like neighbours, and to about 0.03 electron. A positive imbalance makes Vzz more positive, but uneven p orbitals, which aren't counted, often outweigh it.", "Where the asymmetry is near 1, Vzz's sign and axis say little."]}, "run_times": {"this_property": ["r²SCAN single point with electric field gradients, 2 runs (8 atoms, spin-polarised): 27 s (13×13×13 k-mesh) and 42 s (3,456 k-points) on 16 vCPUs (AMD EPYC).", "r²SCAN single point (8 atoms, 864 k-points, spin-polarised): 48 s on 4 vCPUs (AMD EPYC).", "Together these used 22 vCPU-minutes."]}}